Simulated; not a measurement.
{"formula": "YScBrCl2", "space_group": "C2/m", "property": "relaxed structure and formation energy", "method": {"name": "r²SCAN+rVV10", "program": "dft", "known_error": "On layered crystals in our tests, it missed measured formation enthalpies by 0.08 eV per atom and volumes by 1.9% on average. Its competing phases and elements may have used any of our builds. Put on one zero, their energies agreed within 0.13 meV per atom in nine of ten, but about one magnetic run in fifty ended in another state."}, "notes": ["The hull is built from a list of measured and predicted phases of these elements, in the same method. Most of those were relaxed by a learned potential and then loosely by DFT, which in a few left the potential's cell as it was.", "In our tests the cohesive energies of 22 transition metals missed by 0.4 eV per atom on average, and a compound carries its elements' errors in proportion.", "A label such as Cl1 counts that element's sites, in the structure's order.", "Our list of phases has no other structure of this formula, so none was compared."], "caution": "Some of these results are doubtful; see the notes after them.", "structure": {"cell": {"a": 16.312, "b": 3.669, "c": 10.767, "beta": 123.52}, "sites": [["Y", "4i", 0.1371, 0, 0.2861], ["Sc", "4i", 0.4237, 0, 0.0376], ["Br", "4i", 0.2271, 0, 0.1263], ["Cl", "4i", 0.0433, 0, 0.7655], ["Cl", "4i", 0.3396, 0, 0.502]], "relaxed_in": "r²SCAN+rVV10", "before_relaxation": {"source": "a calculated one from the Open Quantum Materials Database", "space_group": "C2/m", "cell": {"a": 17.436, "b": 3.686, "c": 10.95, "beta": 125.02}, "sites": [["Y", "4i", 0.1372, 0, 0.2856], ["Sc", "4i", 0.431, 0, 0.041], ["Br", "4i", 0.2148, 0, 0.1187], ["Cl", "4i", 0.0323, 0, 0.7602], ["Cl", "4i", 0.333, 0, 0.4989]]}}, "values": {"formation_energy_eV_per_atom": -1.994, "energy_above_hull_meV_per_atom": 20, "cohesive_energy_eV_per_atom": 4.53, "band_gap_eV": 0.77, "gap_is_direct": false, "least_direct_gap_eV": 0.91, "density_g_per_cm3": 3.52, "volume_Å3_per_atom": 26.86, "magnetic_order": "none", "dimensions_of_bonding": 2, "is_polar": false, "nearest_neighbours_Å": {"Sc–Cl": 2.62, "Y–Cl": 2.68, "Sc–Br": 2.78}, "neighbours": {"Y": "4 Cl (1 at 2.68, 2 at 2.79 and 1 at 2.80 Å), 1 Br at 2.81 Å, 4 Sc (2 at 3.51 and 2 at 3.56 Å) and 2 Y at 3.67 Å", "Sc": "2 Cl at 2.62 Å, 2 Br at 2.78 Å, 3 Sc (1 at 3.01 and 2 at 3.67 Å) and 4 Y (2 at 3.51 and 2 at 3.56 Å)", "Br": "2 Sc at 2.78 Å and 1 Y at 2.81 Å", "Cl1": "2 Sc at 2.62 Å and 1 Y at 2.68 Å", "Cl2": "3 Y (2 at 2.79 and 1 at 2.80 Å)"}, "lowest_mixture_of_other_formulas": [{"formula": "Sc2BrCl2", "space_group": "C2/m", "share_of_atoms": 0.5, "formation_energy_eV_per_atom": -1.936, "structure_is_from": "OQMD"}, {"formula": "Y2BrCl2", "space_group": "C2/m", "share_of_atoms": 0.5, "formation_energy_eV_per_atom": -2.092, "structure_is_from": "OQMD"}], "energy_above_that_mixture_meV_per_atom": 20}, "notes_on_the_results": {"notes": ["DFT reaches this structure both by itself and after a learned potential has taken the relaxation's first steps. No distortion of lower symmetry was looked for, except any that an order of spins or orbitals brings, so the crystal may be unstable against one.", "Through its 1 Br and 4 Cl, Y shares edges with 2 Y, and corners with 2 Y (Y–Cl–Y 82°) and 4 Sc. Through its 2 Br and 2 Cl, Sc shares edges with 2 Sc, and corners with 4 Y.", "The strongest bonds, judged by their lengths, form layers, and the shortest contact between those is Br–Br at 3.68 Å.", "The formation energy is relative to hcp Y (ferromagnetic in r²SCAN+rVV10, unlike the real metal; the moments lower that metal by about 40 meV per Y atom), hcp Sc (ferromagnetic in r²SCAN+rVV10, unlike the real metal; the moments lower that metal by about 40 meV per Sc atom), solid Br₂ and Cl₂ molecules.", "No moments survive from a start with parallel spins.", "The band gap is indirect, from a point near k = (0, 0.23, 0) to a point near k = (0, 0.43, 0). The least direct gap lies at a point near k = (0, 0.37, 0). Here k is in the reciprocal axes of the conventional cell.", "At its size, the gap in r²SCAN+rVV10 is typically 20 to 40% too narrow, by our tests, and can be under half the real one."]}, "run_times": {"relaxation_and_ground_state": ["The learned potential PET-MAD, first guess at the structure, which DFT may not use (10 atoms): 17 s on 4 vCPUs (Intel Xeon).", "r²SCAN+rVV10 single point, 2 runs (10 atoms, 40 k-points, spin-polarised): 9 to 15 s each on 4 vCPUs (AMD EPYC).", "r²SCAN+rVV10 single point, 2 runs (10 atoms, 160 k-points): 4 to 7 s each on 16 vCPUs.", "r²SCAN+rVV10 relaxation, 4 runs (10 atoms): from 5 s (40 k-points, 7 steps) to 10 s (81 k-points, 9 steps) on 16 vCPUs, summing to 29 s.", "r²SCAN+rVV10 single point with band energies (10 atoms, 96 k-points, bands at 131 k-points): 15 s on 16 vCPUs (Intel Xeon).", "r²SCAN+rVV10 single point with band energies (10 atoms, 96 k-points, bands at 19 k-points): 17 s on 4 vCPUs (Intel Xeon).", "Together these used 19 vCPU-minutes."]}}